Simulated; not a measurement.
{"formula": "Fe2PtGe", "space_group": "P4/mmm", "property": "band gap", "method": {"name": "HSE06, without phonons or spin–orbit coupling", "program": "dft", "known_error": "In our tests HSE06 closed several narrow gaps, of up to 0.3 eV, and an optical one of 0.75 eV. A zero can also be false where the real crystal has a lower symmetry."}, "notes": ["The remaining notes are on the crystal's structure and ground state.", "r²SCAN puts the magnetic metals Cr, Fe and Co too low in energy beside many of their compounds, so one that has been made can seem unstable, most of all where that element is among its competing phases.", "r²SCAN can give a metal moments that are too large, or that the real one lacks, and can choose the wrong order."], "structure": {"cell": {"a": 3.687, "c": 4.001}, "sites": [["Fe", "2e", 0, 0.5, 0.5], ["Pt", "1a", 0, 0, 0], ["Ge", "1c", 0.5, 0.5, 0]], "relaxed_in": "r²SCAN", "starting_structure": "a calculated one from the Alexandria database"}, "values": {"band_gap_eV": 0.0}, "ground_state": {"method": "r²SCAN", "program": "dft", "energy_above_hull_meV_per_atom": 86, "band_gap_eV": 0.0, "band_gap_with_spin_orbit_eV": 0.0, "magnetic_order": "ferromagnetic"}, "notes_on_the_results": {"notes": ["Neither spin has a gap at the Fermi level in HSE06."]}, "run_times": {"this_property": ["HSE06 single point with band energies (4 atoms, 250 k-points, bands at 4 k-points, spin-polarised): 14 s on 16 vCPUs (AMD EPYC).", "HSE06 single point (4 atoms, 250 k-points, spin-polarised): 15 s on 16 vCPUs (Intel Xeon).", "Together these used 7.7 vCPU-minutes."]}}